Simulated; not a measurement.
{"formula": "Cs2KIF8", "space_group": "I-4m2", "property": "refractive index and optical absorption", "method": {"name": "r²SCAN with spin–orbit coupling, by independent particles, with the shift that would give HSE06's gap without the coupling, and without excitons, local fields or phonons", "program": "dft", "known_error": "In our tests it missed 15 measured gaps of compounds of Tl, Pb or Bi by 0.4 eV on average, mostly too low, and eight refractive indices were 4% too high."}, "notes": ["Each transition is smeared by 0.1 eV, which limits how well an onset is placed.", "The onsets rest on HSE06's gap, which is too narrow in such halides, and leave out excitons, which lower a real edge and so take back part of that error. In our tests on five, that gap lay from 1.5 eV under the measured edge of absorption to 0.3 above it.", "The remaining notes are on the crystal's structure and ground state.", "The gap of a halide in r²SCAN is typically 25 to 35% too narrow, by our tests.", "With spin–orbit coupling a gap in r²SCAN is usually too narrow, so it needn't be nearer the real one than the gap without."], "structure": {"cell": {"a": 6.407, "c": 11.744}, "sites": [["Cs", "2a", 0, 0, 0], ["Cs", "2c", 0, 0.5, 0.25], ["K", "2b", 0, 0, 0.5], ["I", "2d", 0, 0.5, 0.75], ["F", "16j", 0.1883, 0.304, 0.6453]], "relaxed_in": "r²SCAN", "starting_structure": "a calculated one from the Alexandria database"}, "values": {"refractive_index_at_long_wavelengths": 1.62, "electronic_permittivity": 2.64, "refractive_index_at_589_nm": 1.66, "birefringence_at_long_wavelengths": 0.001, "birefringence_at_589_nm": 0.001, "abbe_number": 27, "onset_of_direct_absorption_at_1_per_μm_eV": 4.98, "onset_above_band_gap_eV": 0.01, "onset_of_direct_absorption_at_10_per_μm_eV": 4.98, "direct_absorption_at_589_nm_per_μm": 0, "efficiency_of_an_ideal_solar_cell_0.5_μm_thick_by_direct_absorption_percent": 0.0}, "ground_state": {"method": "r²SCAN", "program": "dft", "energy_above_hull_meV_per_atom": 65, "magnetic_order": "none"}, "notes_on_the_results": {"notes": ["Every transition is moved up by 0.88 eV, which without the coupling would make the least direct gap 5.57 eV, as in HSE06. The coupling narrows r²SCAN's least direct gap by 0.60 eV, to 4.10 eV, which the shift makes 4.98 eV. It narrows r²SCAN's band gap by 0.58 eV, and the same change turns the 5.55 eV in HSE06 into 4.97 eV.", "Up to 12 eV, the mean ε₂, smoothed by 0.1 eV, has 6 peaks, of which the lowest in energy and the most prominent are 3.4 at 5.1 eV, 5.6 at 6.1 eV, 3.5 at 8.0 eV and 5.0 at 9.0 eV.", "Without the coupling, by the same functional and shift, absorption would reach 1 per μm at 5.57 eV, which is 0.02 eV above its band gap of 5.55 eV; the index at 589 nm would be 1.65; the Abbe number would be 29.4; a film's efficiency would be 0.0%."]}, "run_times": {"this_property": ["r²SCAN single point (12 atoms, 36 k-points): 8 s on 4 vCPUs (Intel Xeon).", "HSE06 single point with band energies (12 atoms, 3×3×3 k-mesh, bands at 7 k-points): 8 s on 16 vCPUs (AMD EPYC).", "r²SCAN+SOC single point with band energies (12 atoms, 36 k-points, with a search for the band edges over many further k-points): 5 s on 16 vCPUs (AMD EPYC).", "r²SCAN+SOC single point with independent-particle optics (12 atoms, 5×5×5 k-mesh, 20×20×20 k-mesh for the optics, 194 bands): 16 min on 16 vCPUs (Intel Xeon).", "r²SCAN single point with independent-particle optics (12 atoms, 5×5×5 k-mesh, 20×20×20 k-mesh for the optics, 97 bands): 2.5 min on 16 vCPUs (Intel Xeon).", "r²SCAN single point with independent-particle optics (12 atoms, 75 k-points, 97 bands, k·p interpolation between the k-points): 67 s on 4 vCPUs (Intel Xeon).", "Together these used 5.1 vCPU-hours."]}}